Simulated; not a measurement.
{"formula": "AuGeAs", "space_group": "C2", "property": "Seebeck coefficient against doping and temperature", "of": {"carriers": "holes"}, "method": {"name": "Boltzmann equation at a constant relaxation time, on HSE06's bands with spin–orbit coupling, as our own script fitted them to its levels and r²SCAN's", "program": "The DFT code and BoltzTraP2 26.3.1", "known_error": "In our tests on 16 doped crystals with gaps under 1 eV in r²SCAN, it missed 66 measured coefficients by 20 μV/K in the median, and nine in ten by under 70."}, "notes": ["BoltzTraP2 interpolated the bands from 612 k-points that symmetry leaves distinct, and misses further points near the edges by about 3 meV.", "Each mass is that of one parabolic band with as many holes and the same conductivity or Seebeck coefficient. Those are of the holes alone, and count the undoped crystal's own among them.", "While one sign of carrier conducts, the coefficient depends on how the relaxation time changes with energy, and not on its length. The second set of values has scattering in proportion to the density of states, which in doped crystals missed measurements by more, nearly always falling short, and sometimes had the wrong sign.", "Doping only moves the Fermi level in the static crystal's bands, which is crude at 10²¹ per cm³. Phonon drag and polarons are left out, and whether the crystal can be so doped or so heated isn't calculated."], "caution": "Some of these results are doubtful; see the notes after them.", "values": {"net_doping_per_cm3": [1e+18, 1e+19, 1e+20, 1e+21], "seebeck_coefficient_microvolt_per_K": {"300 K": [428, 240, 96, 40], "600 K": [422, 351, 181, 77], "900 K": [72, 318, 244, 109]}, "seebeck_coefficient_with_scattering_by_density_of_states_microvolt_per_K": {"300 K": [349, 169, 45, 2], "600 K": [295, 260, 95, 13], "900 K": [17, 213, 141, 29]}, "seebeck_coefficient_by_axis_microvolt_per_K": {"best conducting": {"300 K": [426, 238, 91, 33], "600 K": [463, 340, 167, 67], "900 K": [170, 338, 226, 97]}, "second": {"300 K": [431, 243, 108, 46], "600 K": [337, 374, 211, 87], "900 K": [-34, 292, 274, 119]}, "third": {"300 K": [446, 260, 125, 61], "600 K": [251, 406, 241, 109], "900 K": [-150, 239, 307, 142]}}, "conductivity_over_relaxation_time_1e18_per_ohm_m_s": {"300 K": [0.13, 1.3, 12, 93], "600 K": [0.15, 1.2, 12, 88], "900 K": [0.83, 1.4, 11, 82]}, "conductivity_over_relaxation_time_by_axis_1e18_per_ohm_m_s": {"best conducting": {"300 K": [0.3, 3.0, 28, 160], "600 K": [0.32, 2.7, 25, 150], "900 K": [1.4, 2.7, 21, 140]}, "second": {"300 K": [0.076, 0.76, 7.6, 94], "600 K": [0.11, 0.79, 8.1, 87], "900 K": [0.79, 1.1, 8.3, 80]}, "third": {"300 K": [0.013, 0.13, 1.5, 27], "600 K": [0.024, 0.17, 1.9, 27], "900 K": [0.26, 0.3, 2.2, 26]}}, "undoped_seebeck_coefficient_microvolt_per_K": {"300 K": -146, "600 K": -17, "900 K": 19}, "undoped_seebeck_coefficient_with_scattering_by_density_of_states_microvolt_per_K": {"300 K": -417, "600 K": -118, "900 K": -20}, "undoped_seebeck_coefficient_by_axis_microvolt_per_K": {"best conducting": {"300 K": 190, "600 K": 162, "900 K": 123}, "second": {"300 K": -526, "600 K": -222, "900 K": -87}, "third": {"300 K": -634, "600 K": -335, "900 K": -198}}, "undoped_conductivity_over_relaxation_time_1e18_per_ohm_m_s": {"300 K": 0.0003, "600 K": 0.086, "900 K": 0.82}, "undoped_conductivity_over_relaxation_time_by_axis_1e18_per_ohm_m_s": {"best conducting": {"300 K": 0.00049, "600 K": 0.15, "900 K": 1.4}, "second": {"300 K": 0.00033, "600 K": 0.087, "900 K": 0.81}, "third": {"300 K": 8.1e-05, "600 K": 0.025, "900 K": 0.27}}, "undoped_carriers_of_each_sign_per_cm3": {"300 K": 930000000000000.0, "600 K": 3.4e+17, "900 K": 3.9e+18}, "fermi_level_below_the_valence_band_top_eV": {"300 K": [-0.06, 0.01, 0.12, 0.36], "600 K": [-0.18, -0.06, 0.09, 0.34], "900 K": [-0.22, -0.15, 0.04, 0.32]}, "conductivity_mass_in_electron_masses": {"300 K": [0.22, 0.22, 0.23, 0.3], "600 K": [0.23, 0.23, 0.24, 0.32], "900 K": [0.26, 0.26, 0.27, 0.34]}, "seebeck_mass_in_electron_masses": {"300 K": [0.6, 0.62, 0.74, 1.3], "600 K": [0.76, 0.77, 0.88, 1.3], "900 K": [0.94, 0.94, 1.0, 1.3]}, "highest_power_factor_over_relaxation_time_1e10_W_per_m_K2_s": {"300 K": 16, "600 K": 55, "900 K": 99}, "doping_at_that_power_factor_per_cm3": {"300 K": 5e+20, "600 K": 7e+20, "900 K": 8e+20}, "seebeck_coefficient_at_that_power_factor_microvolt_per_K": {"300 K": 54, "600 K": 93, "900 K": 122}, "with_a_coefficient_of_at_least_100_microvolt_per_K": {"highest_power_factor_over_relaxation_time_1e10_W_per_m_K2_s": {"300 K": 11, "600 K": 54}, "doping_at_that_power_factor_per_cm3": {"300 K": 9e+19, "600 K": 5e+20}, "seebeck_coefficient_at_that_power_factor_microvolt_per_K": {"300 K": 101, "600 K": 101}}, "gap_of_these_bands_eV": 0.46}, "structure": {"cell": {"a": 7.51, "b": 6.267, "c": 6.338, "beta": 118.85}, "sites": [["Au", "4c", 0.2486, 0, 0.2468], ["Ge", "4c", 0.1858, 0.3693, 0.0791], ["As", "4c", 0.1853, 0.1255, 0.5851]], "relaxed_in": "r²SCAN", "starting_structure": "a calculated one from the Materials Project"}, "ground_state": {"method": "r²SCAN", "program": "dft", "energy_above_hull_meV_per_atom": 36, "magnetic_order": "none"}, "notes_on_the_results": {"notes": ["The bands are r²SCAN's, corrected by a fit to HSE06's own levels at 65 k-points. Near the edges the fit misses a point that is left out of it by about 10 meV, on average.", "The bands have a gap of 0.46 eV, against a gap of 0.28 eV in r²SCAN with spin–orbit coupling. HSE06 was made self-consistent on a thin k-mesh, which can widen a narrow gap by about 0.05 eV.", "Within 0.3 eV of their top, the valence bands have maxima at a point near k = (0.6, 0, −0.32) (2 valleys, in one spin–orbit branch), at a point near k = (0.62, 0, −0.32) (2 valleys, in one spin–orbit branch, 0.04 eV lower), at a point near k = (0.48, 0.45, −0.46) (4 valleys, in one spin–orbit branch, 0.15 eV lower), at a point near k = (0.01, 0.58, 0) (2 valleys, in one spin–orbit branch, 0.19 eV lower) and further off at other points. Here k is in the reciprocal axes of the conventional cell. Valleys with a barrier of under 15 meV between them count as one. Where the coupling parts the spins, a valley that is named for a point may lie beside it.", "The undoped crystal's own electrons and holes change the coefficient by 10 μV/K or more up to 10¹⁸ per cm³ at 600 K and up to 10¹⁹ at 900 K, and the second set's often at heavier doping and lower temperature too. Those values hang on the gap, and on giving electrons and holes the same relaxation time.", "The undoped values hang on the gap, and the coefficient above all on the assumption that electrons and holes have the same relaxation time. At 900 K the two sets disagree even in its sign, so the bands alone don't settle it. At 300 K they hold only for a perfect crystal, since a real one's defects can outnumber so few carriers.", "The values without an axis are for grains of all orientations side by side. In so low a symmetry the axes are the conductivity's principal ones, which are found anew at each doping and temperature. It can conduct under 5% as well along the third as it does at best, so the coefficient there is of little use, and a few carriers of the other sign can set it.", "The highest power factor is sought among the dopings of 10¹⁷ to 10²¹ per cm³ that give the coefficient the carriers' own sign, and leave the Fermi level within 0.5 eV of the gap. At 300 and 600 K its coefficient is under 100 μV/K in size, so the carriers' own conduction of heat would leave a poor thermoelectric.", "The remaining notes are on the crystal's structure and ground state.", "The crystal lies 36 meV per atom above another structure of this formula, one from our own calculations in space group Cc.", "In r²SCAN, a gap as narrow as this crystal's is often half the real one, or less."]}, "run_times": {"this_property": ["r²SCAN+SOC single point with band energies, 8 runs (6 atoms, 144 k-points): from 10 s (bands at 6 k-points) to 29 s (bands at 148 k-points) on 16 vCPUs (AMD EPYC), summing to 2.8 min.", "Gaussian-process model of a hybrid's correction to the bands, 4 runs: 2 s each on 4 vCPUs (AMD EPYC), summing to 8 s.", "HSE06+SOC single point with band energies, 3 runs (6 atoms, 32 k-points, light settings): from 51 s (bands at 20 k-points) to 64 s (bands at 16 k-points) on 16 vCPUs (AMD EPYC), summing to 2.8 min.", "BoltzTraP2, band interpolation and Boltzmann transport (6 atoms, 8 bands, 612 irreducible k-points): 8 s on 4 vCPUs (AMD EPYC).", "BoltzTraP2, band interpolation and search for valleys (6 atoms, 8 bands, 612 irreducible k-points): 5 s on 4 vCPUs (AMD EPYC).", "Together these used 90 vCPU-minutes."]}}